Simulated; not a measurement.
{"formula": "MnRuAl2", "space_group": "P4/mmm", "property": "electric field gradients and quadrupole couplings", "method": {"name": "r²SCAN", "program": "dft", "known_error": "In our tests on 74 crystals, none a known magnet or with a U, 83 quadrupole couplings lay typically 10% from the measured ones, but small ones can be far off, and in four salts with nearly degenerate d orbitals Fe's Mössbauer splittings were mostly 1.6 to 3 times too large."}, "notes": ["The gradients are for atoms at rest. Vzz is the tensor's principal value of largest size. A coupling is the size of eQVzz/h, for the isotope's tabulated quadrupole moment Q (Stone, IAEA, INDC(NDS)-0833, 2021).", "The gradients are those of the magnetic state, whose order, uneven filling of the orbitals or slight distortion can give a site a gradient or an asymmetry that the structure's symmetry forbids. Where it makes a site's atoms differ, the largest is given. An NQR line leaves out the hyperfine field of that order, which would split it.", "The remaining notes are on the crystal's structure and ground state.", "r²SCAN can give a metal moments that are too large, or that the real one lacks, and can choose the wrong order."], "caution": "Some of these results are doubtful; see the notes after them.", "structure": {"cell": {"a": 3.09, "c": 5.725}, "sites": [["Mn", "1a", 0, 0, 0], ["Ru", "1b", 0, 0, 0.5], ["Al", "2h", 0.5, 0.5, 0.261]], "relaxed_in": "r²SCAN", "starting_structure": "a calculated one from the Alexandria database"}, "values": {"sites": {"Mn": {"Vzz_1e21_V_per_m2": 2.86, "asymmetry": 0.56, "isotope": "55Mn", "quadrupole_coupling_size_MHz": 22.8, "highest_NQR_line_MHz": 6.49}, "Ru": {"Vzz_1e21_V_per_m2": -4.76, "asymmetry": 0.46, "isotope": "101Ru", "quadrupole_coupling_size_MHz": 52.9, "highest_NQR_line_MHz": 15.3}, "Al": {"Vzz_1e21_V_per_m2": -0.11, "asymmetry": 0.93, "Vzz_axis": "at right angles to c", "isotope": "27Al", "quadrupole_coupling_size_MHz": 0.375, "highest_NQR_line_MHz": 0.1}}}, "ground_state": {"method": "r²SCAN", "program": "dft", "energy_above_hull_meV_per_atom": 8, "magnetic_order": "antiferromagnetic"}, "notes_on_the_results": {"notes": ["By Löwdin's projections, Al's p orbital along the axis of Vzz holds 0.79 electrons, and the two across it 0.78 each on average. These counts move charge from anions to cations, so they compare only between sites with like neighbours, and to about 0.03 electron. In our tests an imbalance of under 0.2 electron followed the gradient poorly.", "At Mn and Ru, a coarser mesh of k-points may change the gradient by up to a quarter, or by 0.04 × 10²¹ V/m² where it is small.", "Where the asymmetry is near 1, Vzz's sign and axis say little.", "The remaining notes are on the crystal's structure and ground state.", "In its magnetic order, a distortion strains the crystal by up to 0.5%, which is averaged out in the structure that is given."]}, "run_times": {"this_property": ["r²SCAN single point with electric field gradients, 2 runs (8 atoms, spin-polarised): 30 s (1,792 k-points) and 54 s (3,600 k-points) on 16 vCPUs (AMD EPYC).", "r²SCAN single point (8 atoms, 792 k-points, spin-polarised): 24 s on 16 vCPUs (AMD EPYC).", "Together these used 29 vCPU-minutes."]}}